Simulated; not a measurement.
{"formula": "HoYNBr3", "space_group": "C2/m", "property": "Bader charges", "method": {"name": "r²SCAN+rVV10, with Bader's analysis of the density", "program": "our DFT code", "known_error": "In our tests on ten compounds of lanthanides with 4f in the core, our DFT code's charge on the lanthanide was 0.03 to 0.08 e higher than VASP's, and no other element's differed by more."}, "notes": ["A Bader charge is not an oxidation state: in a salt it's usually smaller, and in an alloy it also counts how the atoms share the space.", "Our own script averages the atoms' charges, and gives any maximum of the density on a bond between two like atoms of a non-metal or metalloid to those atoms.", "The remaining notes are on the crystal's structure and ground state.", "Ho is calculated as trivalent, with its 4f electrons held in the core, so their moment and levels are left out. Its PAW file is pslibrary's, regenerated with an added f projector that was set by agreement with VASP.", "The gap in r²SCAN+rVV10 is usually too narrow, but the 4f levels that are left out, above all Pr's and Tb's, can really lie inside a wide gap, and make the real one narrower still."], "values": {"mean_charges_e": {"Ho": 1.93, "Y": 2.06, "N": -1.83, "Br": -0.72}, "mean_basin_volumes_Å3": {"Ho": 15.2, "Y": 14.5, "N": 17.5, "Br": 34.5}}, "structure": {"cell": {"a": 16.848, "b": 3.838, "c": 10.984, "beta": 121.42}, "sites": [["Ho", "4i", 0.0803, 0, 0.4561], ["Y", "4i", 0.3663, 0, 0.214], ["N", "4i", 0.0734, 0, 0.6532], ["Br", "4i", 0.1626, 0, 0.0151], ["Br", "4i", 0.2764, 0, 0.3841], ["Br", "4i", 0.4509, 0, 0.7584]], "relaxed_in": "r²SCAN+rVV10", "starting_structure": "a calculated one from the Open Quantum Materials Database"}, "ground_state": {"method": "r²SCAN+rVV10", "program": "our DFT code", "energy_above_hull_meV_per_atom": 3, "magnetic_order_without_4f_moments": "none"}, "run_times": {"this_property": ["Our DFT code, r²SCAN+rVV10 single point with Bader charges (12 atoms, 144 k-points): 20 s on 16 vCPUs (Intel Xeon)."]}}